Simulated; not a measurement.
{"formula": "Na2CrSnBr6", "space_group": "P1", "property": "Bader charges", "method": {"name": "r²SCAN+U+rVV10 (U = 1 eV on Cr), with Bader's analysis of the density", "program": "our DFT code", "known_error": "In our tests on over 100 crystals, our DFT code's and VASP's mean charges of an element differed by 0.01 e in the median, and by about 0.3 e at most, in perchlorates, where our DFT code's match a calculation with all the electrons."}, "notes": ["Sites are numbered by element in the order of the structure's list, and are given only where an element's atoms differ by 0.05 e or more.", "A Bader charge is not an oxidation state: in a salt it's usually smaller, and in an alloy it also counts how the atoms share the space.", "Our own script averages the atoms' charges, and gives any maximum of the density on a bond between two like atoms of a non-metal or metalloid to those atoms.", "The values leave out spin–orbit coupling.", "The remaining notes are on the crystal's structure and ground state.", "In our tests on five chlorides and bromides, the gap in r²SCAN with a U was up to 1.5 eV too narrow.", "r²SCAN+U+rVV10 can choose the wrong magnetic order, or give one to a crystal that really has none.", "With a U, an order of the d orbitals can distort a crystal far more than it really does."], "caution": "The crystal's structure or ground state is in some doubt; see the notes after the results.", "structure": {"cell": {"a": 7.059, "b": 7.149, "c": 7.578, "alpha": 62.68, "beta": 89.89, "gamma": 62.63}, "sites": [["Na", "1a", 0, 0, 0], ["Na", "1a", 0.4963, 0.004, 0.4775], ["Cr", "1a", 0.695, 0.6065, 0.062], ["Sn", "1a", 0.1941, 0.601, 0.5744], ["Br", "1a", 0.072, 0.1282, 0.2929], ["Br", "1a", 0.3023, 0.1044, 0.791], ["Br", "1a", 0.4355, 0.4946, 0.2707], ["Br", "1a", 0.602, 0.4872, 0.8123], ["Br", "1a", 0.7835, 0.7593, 0.2821], ["Br", "1a", 0.8998, 0.7794, 0.8085]], "relaxed_in": "r²SCAN+U+rVV10 (U = 1 eV on Cr)", "starting_structure": "a calculated one from the Alexandria database"}, "values": {"mean_charges_e": {"Na": 0.87, "Cr": 1.29, "Sn": 1.2, "Br": -0.71}, "charges_of_unlike_sites_e": {"Br1": -0.75, "Br2": -0.72, "Br3": -0.7, "Br4": -0.69, "Br5": -0.7, "Br6": -0.69}, "mean_basin_volumes_Å3": {"Na": 9.6, "Cr": 12.8, "Sn": 23.6, "Br": 38.8}}, "ground_state": {"method": "r²SCAN+U+rVV10", "program": "our DFT code", "energy_above_hull_meV_per_atom": 55, "magnetic_order": "antiferromagnetic", "kind_of_order_is_decided_in_this_method": false}, "notes_on_the_results": {"notes": ["The remaining notes are on the crystal's structure and ground state.", "The crystal's relaxation began in space group R3 with 10 atoms in the primitive cell, and didn't keep that symmetry.", "The magnetic order is undecided, since the lowest states are too close to rank with confidence. The spins lie 7.1 Å or more apart and hardly couple, so they would be paramagnetic at all but the lowest temperatures.", "The gap depends on the order: in r²SCAN+U+rVV10 and on the same k-points, another state, with a net moment of 4.0 μB per formula unit, has a gap that is 0.43 eV narrower."]}, "run_times": {"this_property": ["Our DFT code, r²SCAN+U+rVV10 single point with Bader charges (20 atoms, 72 k-points, spin-polarised): 1.8 min on 16 vCPUs (Intel Xeon)."]}}